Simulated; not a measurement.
{"material": "amorphous Ti₉₂La₈ oxide", "family": "amorphous high-κ oxides", "design": {"base": "Ti", "second": "La", "second_percent": 8, "third": null, "third_percent": 0, "fourth": null, "fourth_percent": 0, "nitrogen": 0}, "nominal_atomic_percent": {"La": 2.7, "O": 66.22, "Ti": 31.08}, "method": "The learned potential PET-MAD-S 1.6 cooled 6 melts of about 100 atoms (starting temperature 2800 to 3300 K) at 61 to 73 K/ps, with its pressure corrected to DFT's, to 45% of their starting temperature, and then to 300 K in a few ps. r²SCAN+rVV10 then relaxed each glass's atoms and volume at 0 K. Springs kept the hot anions from pairing. So fast a quench leaves more disorder than a real glass has, and the composition may really crystallise or unmix. VASP then calculated the cells in r²SCAN+rVV10 at one k-point, without spin. A cell counts as relaxed if no force is over 0.15 eV/Å. A learned potential proposes how the ions follow a strain or a field, and directions in which it slides are pinned. That can leave one cell's modulus a fifth too high. The moduli are Voigt's averages, an upper bound. Neighbours are counted within 1.32 times the cation's usual distance to its three nearest anions, and their means are over the cations. The mean bond length averages each kind of bond's median. The formation energy is from the elements' crystals and molecules, whose runs had their own cutoff and k-meshes, with no correction. The electrons' responses are plain r²SCAN's. The spectrum is of independent electrons on a finer mesh, with the empty bands raised by HSE06's shift. Tauc's line is fitted where α is 30,000 to 200,000 per cm, and no gap is given where it ends well below the cells' lowest transitions. The index is at 633 nm, from ε∞ in a finite field, with that spectrum's dispersion.", "check_against_measurements": {"summary": "Against measurements on dense films and bulk glasses of oxides and oxynitrides, this method's mean error, and its root-mean-square error in a change, were: density 1% low and 5% (45 cases); Young's modulus 18% low and 21% (29 cases); index 1% high and 3% (34 cases); dielectric constant κ 3% low and 37% (76 cases); Tauc gap 13% low and 23% (31 cases, and 1 with no value). Over amorphous materials of all sorts, they were 1% high and 2% for 50 bond lengths, and 1% high and 13% for 53 coordination numbers. No formation energy or thermal conductivity was compared.", "properties": {"density": {"bar": "met", "least_change_taken_as_resolved": "12%"}, "Young's modulus": {"bar": "missed, with an error in a change of 21% (23% among films), against a bar of 11% and 64% for predicting no change", "least_change_taken_as_resolved": "26%"}, "refractive index": {"bar": "missed, with an error in a change of 4.1% among films, against a bar of 3.5% and 19% for predicting no change", "least_change_taken_as_resolved": "7%"}, "dielectric constant κ": {"bar": "missed, with an error in a change of 37% (45% among films), against a bar of 15% and 90% for predicting no change", "least_change_taken_as_resolved": "57%"}, "Tauc gap": {"bar": "missed, with an error in a change of 23%, against a bar of 9% and 39% for predicting no change", "least_change_taken_as_resolved": "26%"}, "mean bond length": {"bar": "missed, with an error in a change of 2.7% among films, against a bar of 2% and 22% for predicting no change", "least_change_taken_as_resolved": "4%"}, "mean coordination number": {"bar": "missed, with an error in a change of 13% (15% among films), against a bar of 10% and 69% for predicting no change", "least_change_taken_as_resolved": "17%"}}}, "density_g_per_cm3": {"mean": 4.19, "standard_error": 0.048, "cells": 6}, "youngs_modulus_gpa": {"mean": 116.469, "standard_error": 5.161, "cells": 6}, "refractive_index": {"mean": 2.396, "standard_error": 0.014, "cells": 4}, "static_dielectric_constant": {"mean": 30.8, "standard_error": 2.612, "cells": 4}, "tauc_gap_ev": {"mean": 4.052, "standard_error": 0.059, "cells": 4}, "mean_coordination": {"mean": 5.851, "standard_error": 0.066, "cells": 6}, "mean_bond_length_angstrom": {"mean": 2.004, "standard_error": 0.011, "cells": 6}, "formation_energy_ev_per_atom": {"mean": -3.347, "standard_error": 0.01, "cells": 6}, "reuss_lower_bound_on_youngs_modulus_gpa": 97.051, "neighbours": {"La": {"O": {"number": 8.5, "median_distance_angstrom": 2.517}}, "O": {"La": {"number": 0.343, "median_distance_angstrom": 2.517}, "Ti": {"number": 2.641, "median_distance_angstrom": 1.938}}, "Ti": {"O": {"number": 5.624, "median_distance_angstrom": 1.938}}}, "spectrum": {"note": "Near and below the gap it includes the defect states that so fast a quench leaves.", "photon_energy_ev": [3.1, 3.6, 4.1, 4.6, 5.1, 5.6, 6.1, 6.6, 7.1], "epsilon_2": [0.0, 0.0, 0.127, 1.74, 5.089, 7.038, 7.3, 6.699, 6.077]}, "notes_on_the_results": {"remarks": ["HSE06's highest filled and lowest empty levels at Γ, which may be a defect's, lie 4.08, 3.90, 3.99, 4.30 eV apart in the cells. It puts the six levels on each side of the gap 1.18 eV further apart, on average, than r²SCAN does.", "Tauc's line is fitted to the cells' mean r²SCAN spectrum of independent electrons, raised by that much, where α is 30,000 to 200,000 cm⁻¹. α first reaches 10,000 cm⁻¹ at 4.15 eV and 100,000 cm⁻¹ at 4.55 eV.", "The cells' own indices are 2.435, 2.379, 2.391, 2.378, and those cells' mean density is 4.172 g/cm³."]}, "run_times": ["melt and quench on the learned potential PET-MAD-S 1.6 (with VASP's single points, to correct its pressure), 6 runs (98 to 101 atoms): 5,655 to 8,826 s each on 4 vCPUs (AMD EPYC, Intel Xeon).", "r²SCAN+rVV10 relaxation in VASP, 6 runs (98 to 101 atoms): 497 to 6,411 s each on 16 vCPUs (AMD EPYC, Intel Xeon).", "r²SCAN response to a field in VASP, 4 runs (98 to 101 atoms): 1,534 to 3,103 s each on 16 vCPUs (AMD EPYC, Intel Xeon).", "r²SCAN+rVV10 force constants in VASP, 4 runs (98 to 101 atoms): 761 to 1,482 s each on 16 vCPUs (AMD EPYC, Intel Xeon).", "r²SCAN+rVV10 elastic constants in VASP, 6 runs (98 to 101 atoms): 1,122 to 4,614 s each on 16 vCPUs (AMD EPYC, Intel Xeon).", "HSE06 levels in VASP, 4 runs (98 to 101 atoms): 233 to 384 s each on 16 vCPUs (AMD EPYC, Intel Xeon).", "r²SCAN optical spectrum in VASP, 4 runs (98 to 101 atoms): 705 to 1,326 s each on 16 vCPUs (AMD EPYC, Intel Xeon)."]}